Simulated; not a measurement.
{"formula": "Mg3Sb2", "space_group": "P-3m1", "property": "electronic permittivity and Born charges", "method": {"name": "HSE06 perturbation theory, with the ions held, on the structure from r²SCAN+rVV10", "program": "dft", "known_error": "In our tests of HSE06 on 19 crystals without moments, the electronic permittivity was typically 2% from the measured one, and at worst 35% too low."}, "notes": ["Those differ slightly, which adds to the error of any difference between the runs, and can by itself fail a check.", "The indices and the reflectance, at normal incidence, hold well below the gap and above the vibrations, and the polarisability is by Clausius and Mossotti's relation. A single permittivity is a mean over directions, and the single index and the reflectance follow from the mean electronic permittivity. The principal indices are listed lowest first, and the birefringence is their spread.", "Tensors have x along a and y in the plane of a and b, and a Born tensor is that of the atom at its site's listed position, with a row for each direction of the field. An element's sites are numbered in the structure's order.", "The structure's stability wasn't tested in HSE06.", "The values leave out spin–orbit coupling.", "The remaining notes are on the crystal's structure and ground state.", "A real form can lie above another if it is made at high pressure or temperature. DFT can also misrank two forms, as r²SCAN puts rutile above anatase, and hcp Co above bcc.", "Without spin–orbit coupling, a narrow gap in r²SCAN+rVV10 of a compound of Sb, Te, Hg or Tl can be too wide as well as too narrow.", "With spin–orbit coupling a gap in r²SCAN+rVV10 is usually too narrow, so it needn't be nearer the real one than the gap without."], "caution": "Some of these results are doubtful; see the notes after them.", "values": {"electronic_permittivity": 11.6, "refractive_index": 3.4, "principal_refractive_indices": [3.329, 3.329, 3.544], "birefringence": 0.215, "reflectance_below_the_gap": 0.298, "electronic_polarisability_Å3_per_formula_unit": 24.1, "electronic_permittivity_tensor": [[11.1, 0, 0], [0, 11.1, 0], [0, 0, 12.6]], "born_charges_e": [{"site": "Mg1", "mean": 3.13, "tensor": [[3.14, 0, 0], [0, 3.14, 0], [0, 0, 3.12]]}, {"site": "Mg2", "mean": 1.83, "tensor": [[1.84, 0, 0], [0, 1.84, 0], [0, 0, 1.83]]}, {"site": "Sb", "mean": -3.4, "tensor": [[-3.41, 0, 0], [0, -3.41, 0], [0, 0, -3.38]]}]}, "structure": {"cell": {"a": 4.554, "c": 7.216}, "sites": [["Mg", "1a", 0, 0, 0], ["Mg", "2d", "1/3", "2/3", 0.3666], ["Sb", "2d", "1/3", "2/3", 0.7721]], "relaxed_in": "r²SCAN+rVV10", "starting_structure": "a measured one from the Crystallography Open Database"}, "ground_state": {"method": "r²SCAN+rVV10", "program": "dft", "energy_above_hull_meV_per_atom": 7, "magnetic_order": "none"}, "notes_on_the_results": {"notes": ["Where the gap without exact exchange is narrow or closed, as it is here, HSE06's electronic permittivity can be far off.", "The remaining notes are on the crystal's structure and ground state.", "The crystal lies 7 meV per atom above another structure of this formula, one from the Materials Project in space group Ia-3."]}, "run_times": {"this_property": ["HSE06 single point (5 atoms, 36 k-points): 8 s on 16 vCPUs (AMD EPYC).", "HSE06 DFPT permittivity and Born charges with their ground state (5 atoms, 36 k-points): 1.7 min on 16 vCPUs (AMD EPYC).", "HSE06 DFPT permittivity and Born charges with their ground state (5 atoms, 144 k-points, 1,152-point k-mesh for the field's response in a reduced basis, 18-point k-mesh for the exact exchange in that response): 5.5 min on 32 vCPUs (AMD EPYC).", "r²SCAN DFPT permittivity and Born charges with their ground state (5 atoms, 36 k-points): 22 s on 4 vCPUs (AMD EPYC).", "r²SCAN DFPT permittivity and Born charges with their ground state (5 atoms, 144 k-points, 1,152-point k-mesh for the density and further k-points of its own for the field's response): 1.8 min on 4 vCPUs (AMD EPYC).", "Together these used 3.5 vCPU-hours."]}}